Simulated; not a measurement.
{"formula": "Sr4Bi3", "space_group": "I-43d", "property": "surface energy and work function", "of": {"face": "(3 1 0)", "terminations": ["SrBi2, with 2 Sr at 0.24 Å beneath it as cut", "Sr, with Bi at 0.33 Å beneath it as cut"]}, "method": {"name": "r²SCAN+rVV10 on a slab", "program": "dft", "known_error": "In our r²SCAN tests, work functions were 0.2 eV too low on average and up to 0.7 (37 faces of 16 crystals), and five elements' mean surface energies within 21% of measurement; compounds' are untested."}, "notes": ["The surface stress is rough: in our test on one face of a metal, it went from 0.8 to 1.9 N/m with the mesh and the thickness.", "The cut breaks 14.9 Sr–Bi (3.39 to 3.61 Å) and 4.3 Sr–Sr (3.87 Å) bonds per nm², for the two new faces together.", "The slab's two sides differ, so its energy and stress are their means, and any pair of numbers is in the order of the terminations.", "The slab is bare and stoichiometric. A learned potential (PET-OMat) chose its cut and starting positions, from which r²SCAN+rVV10 relaxed it, with its middle held. A reconstruction may have been missed, and no other thickness was tried.", "The values leave out spin–orbit coupling.", "The remaining notes are on the crystal's structure and ground state.", "A real form can lie above another if it is made at high pressure or temperature. DFT can also misrank two forms, as r²SCAN puts rutile above anatase, and hcp Co above bcc."], "caution": "Some of these results are doubtful; see the notes after them.", "values": {"mean_surface_energy_J_per_m2": 0.64, "work_function_eV": [3.61, 3.34], "mean_tensile_surface_stress_averaged_over_directions_N_per_m": 0.4, "outer_atoms_move_out_from_slab_middle_A": [{"Bi": {"least": -0.57, "greatest": 0.1}, "Sr": -0.05}, {"Sr": -0.12}]}, "structure": {"cell": {"a": 10.104}, "sites": [["Sr", "16c", 0.0731, 0.0731, 0.0731], ["Bi", "12a", 0.375, 0, 0.25]], "relaxed_in": "r²SCAN+rVV10", "starting_structure": "a measured one from the Crystallography Open Database", "slab": {"atoms": 56, "thickness_A": 12.8, "surface_cell": {"a": 10.1, "b": 16.76, "gamma": 107.5}}}, "ground_state": {"method": "r²SCAN+rVV10", "program": "dft", "energy_above_hull_meV_per_atom": 22, "magnetic_order": "none"}, "notes_on_the_results": {"notes": ["Relaxing forms new Bi–Bi bonds of 3.14 Å.", "It moves Bi atoms by up to 1.7 Å, so the values are of a face that has rearranged, and may no longer end as it was cut.", "Another cut of this face gives 0.66 J/m², as the mean of its two sides.", "The remaining notes are on the crystal's structure and ground state.", "The crystal lies 22 meV per atom above another structure of this formula, one built by analogy with a form of Sr₄As₃, in space group Pbam.", "Spin–orbit coupling takes the ground state's density of states at the Fermi level from 0.81 to 0.40 per eV per atom. So large a change may come from a sharp peak, and is then unreliable."]}, "run_times": {"this_property": ["The learned potential PET-OMat, first guess at the structure, which DFT may not use (14 atoms): 17 s on 4 vCPUs (Intel Xeon).", "The learned potential PET-OMat, screening and relaxations of candidate slabs, 3 runs (at most 112 atoms): from 53 s (1 face) to 3.7 min (8 faces) on 16 vCPUs (Intel Xeon), summing to 6.3 min.", "r²SCAN+rVV10 relaxation in a fixed cell, 5 runs (cell with vacuum): from 2.3 min (28 atoms, 25 k-points, 5 steps) to 28 min (112 atoms, 6 k-points, 15 steps) on 16 vCPUs (AMD EPYC), summing to 43 min.", "r²SCAN+rVV10 single point, 9 runs: from 66 s (14 atoms, 490 k-points) to 11 min (112 atoms, 12 k-points, cell with vacuum) on 16 vCPUs (AMD EPYC), summing to 32 min.", "r²SCAN+rVV10 single point with band energies (28 atoms, 49 k-points, bands at 20 k-points, cell with vacuum): 3.1 min on 16 vCPUs (AMD EPYC).", "Together these used 22 vCPU-hours.", "These runs were for 5 cuts of its faces together."]}}